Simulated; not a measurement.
{"formula": "K3VSi2O7", "space_group": "Cmcm", "property": "Bader charges", "method": {"name": "r²SCAN+U (U = 1 eV on V), with Bader's analysis of the density", "program": "our DFT code", "known_error": "In our tests on over 100 crystals, our DFT code's and VASP's mean charges of an element differed by 0.01 e in the median, and by about 0.3 e at most, in perchlorates, where our DFT code's match a calculation with all the electrons."}, "notes": ["Sites are numbered by element in the order of the structure's list, and are given only where an element's atoms differ by 0.05 e or more.", "A Bader charge is not an oxidation state: in a salt it's usually smaller, and in an alloy it also counts how the atoms share the space.", "Our own script averages the atoms' charges, and gives any maximum of the density on a bond between two like atoms of a non-metal or metalloid to those atoms.", "The remaining notes are on the crystal's structure and ground state.", "In our tests on oxides, the gap in r²SCAN with a U missed measured ones by 0.5 eV on average, and was about as often too wide as too narrow.", "r²SCAN+U can choose the wrong magnetic order, or give one to a crystal that really has none.", "With a U, an order of the d orbitals can distort a crystal far more than it really does."], "structure": {"cell": {"a": 5.48, "b": 9.649, "c": 13.459}, "sites": [["K", "4c", 0, 0.007, 0.25], ["K", "8f", 0, 0.3351, 0.0949], ["V", "4a", 0, 0, 0], ["Si", "8f", 0, 0.3345, 0.6272], ["O", "4c", 0, 0.6464, 0.25], ["O", "8f", 0, 0.1722, 0.5994], ["O", "16h", 0.2425, 0.4124, 0.5862]], "relaxed_in": "r²SCAN+U (U = 1 eV on V)", "starting_structure": "a guess, made by putting other elements into another crystal's structure, and relaxing or resizing it with learned potentials"}, "values": {"mean_charges_e": {"K": 0.84, "V": 2.05, "Si": 3.31, "O": -1.6}, "charges_of_unlike_sites_e": {"O1": -1.72, "O2": -1.6, "O3": -1.57}, "mean_basin_volumes_Å3": {"K": 18.1, "V": 8.2, "Si": 2.8, "O": 15.2}}, "ground_state": {"method": "r²SCAN+U", "program": "our DFT code", "energy_above_hull_meV_per_atom": 0, "magnetic_order": "antiferromagnetic"}, "notes_on_the_results": {"notes": ["The remaining notes are on the crystal's structure and ground state.", "The crystal's relaxation began in space group P6_3/mmc with 26 atoms in the primitive cell, and didn't keep that symmetry."]}, "run_times": {"this_property": ["Our DFT code, r²SCAN+U single point with Bader charges (52 atoms, 60 k-points, spin-polarised): 81 s on 16 vCPUs (Intel Xeon)."]}}